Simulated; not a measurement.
{"formula": "Ta2V4Ge3N3", "space_group": "C2/c", "property": "plasma frequency and Fermi velocity", "method": {"name": "r²SCAN", "program": "The DFT code and BoltzTraP2 26.3.1", "known_error": "In our tests on 28 metals, its plasma frequencies missed the measured ones by 13% in the median and were mostly too high, most of all in the magnets Fe and FeSn, at 1.7 and 2.6 times the measured."}, "notes": ["BoltzTraP2 interpolated the bands from 1469 irreducible k-points. The sums over the Fermi surface are at 300 K, without spin–orbit coupling. The plasma frequency is Drude's, unscreened. All electrons are taken to have one mean free path λ, which isn't calculated. Correlations that make electrons heavier are left out.", "These are the figures of the magnetic order that is given, and can change much with that order.", "The remaining notes are on the crystal's structure and ground state.", "r²SCAN can give a metal moments that are too large, or that the real one lacks, and can choose the wrong order."], "structure": {"cell": {"a": 9.215, "b": 5.317, "c": 12.575, "beta": 104.28}, "sites": [["Ta", "8f", 0.0514, 0.0847, 0.9001], ["V", "8f", 0.1114, 0.419, 0.0841], ["V", "8f", 0.2209, 0.4144, 0.4164], ["Ge", "4e", 0, 0.547, 0.25], ["Ge", "8f", 0.1843, 0.1011, 0.2496], ["N", "4c", 0.25, 0.25, 0], ["N", "8f", 0.0822, 0.2473, 0.5]], "relaxed_in": "r²SCAN", "starting_structure": "a calculated one from the Open Quantum Materials Database"}, "values": {"plasma_frequency_eV": 2.68, "rms_fermi_velocity_1e5_m_per_s": 2.6, "resistivity_times_mean_free_path_1e-16_ohm_m2": 19.8, "lowest_plasma_frequency_eV": 1.95, "highest_plasma_frequency_eV": 3.01, "resistivity_times_mean_free_path_along_best_axis_1e-16_ohm_m2": 16.3, "resistivity_times_mean_free_path_along_worst_axis_1e-16_ohm_m2": 31.9}, "ground_state": {"method": "r²SCAN", "program": "dft", "energy_above_hull_meV_per_atom": 118, "magnetic_order": "antiferromagnetic"}, "notes_on_the_results": {"notes": ["The plasma frequency is 3.01 eV along b, 2.97 at 5° from a and 1.95 at 5° from the normal to the ab plane, with a root mean square of 2.68. On their own k-mesh, these sums have 0.51 states per eV and atom at the Fermi level.", "The resistivity times λ is 16.3 × 10⁻¹⁶ Ω m² along b, 16.9 at 6° from a and 31.9 at 6° from the normal to the ab plane, with a harmonic mean of 19.8."]}, "run_times": {"this_property": ["r²SCAN single point with band energies, 9 runs (24 atoms, 288 k-points, spin-polarised): from 2.1 min (bands at 198 k-points) to 8.8 min (bands at 540 k-points) on 16 vCPUs, summing to 54 min.", "BoltzTraP2, band interpolation and Boltzmann transport, 4 runs (24 atoms, 26 bands): from 4 s (69 irreducible k-points) to 16 s (1,469 irreducible k-points) on 4 vCPUs (AMD EPYC), summing to 30 s.", "Together these used 14 vCPU-hours."]}}